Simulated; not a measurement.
{"formula": "InSn3Cl7", "space_group": "C2/m", "property": "refractive index and optical absorption", "method": {"name": "r²SCAN+rVV10 by independent particles, moved to HSE06's gap, without excitons, local fields, phonons or spin–orbit coupling", "program": "dft", "known_error": "In our tests on 54 crystals with direct gaps over 1.2 eV, it missed the refractive index measured below the gap by 3% on average, while Abbe numbers were about a quarter too high, and absorption near the edge was often only half the measured."}, "notes": ["The onsets share the error of HSE06's gap. In our tests on 31 oxides and halides of Zn, Cd, Ga, In, Ge, Sn or Sb, HSE06's gap was nearly always narrower than the measured one, by 0.55 eV on average.", "The remaining notes are on the crystal's structure and ground state.", "The gap of a halide in r²SCAN+rVV10 is typically 25 to 35% too narrow, by our tests."], "structure": {"cell": {"a": 8.856, "b": 10.478, "c": 6.897, "beta": 107.22}, "sites": [["In", "2a", 0, 0, 0], ["Sn", "2b", 0, 0.5, 0], ["Sn", "4h", 0, 0.268, 0.5], ["Cl", "2c", 0, 0, 0.5], ["Cl", "4i", 0.3416, 0, 0.2962], ["Cl", "8j", 0.1792, 0.2939, 0.2187]], "relaxed_in": "r²SCAN+rVV10", "starting_structure": "a calculated one from the Alexandria database"}, "values": {"refractive_index_at_long_wavelengths": 2.27, "electronic_permittivity": 5.13, "refractive_index_at_589_nm": 2.4, "refractive_index_at_589_nm_by_polarisation": {"at 26° from c": 2.32, "at 43° from a": 2.41, "along b": 2.48}, "birefringence_at_long_wavelengths": 0.118, "birefringence_at_589_nm": 0.162, "abbe_number": 12, "onset_of_direct_absorption_at_1_per_μm_eV": 3.46, "onset_above_band_gap_eV": 0.31, "onset_of_direct_absorption_at_10_per_μm_eV": 3.53, "direct_absorption_at_589_nm_per_μm": 0, "efficiency_of_an_ideal_solar_cell_0.5_μm_thick_by_direct_absorption_percent": 1.3}, "ground_state": {"method": "r²SCAN+rVV10", "program": "dft", "energy_above_hull_meV_per_atom": 92, "magnetic_order": "none"}, "notes_on_the_results": {"notes": ["Every transition is moved up by 0.55 eV, which makes the least direct gap 3.44 eV, as in HSE06. The band gap in HSE06 is 3.15 eV, and without phonons nothing is absorbed between the two.", "The transition across r²SCAN+rVV10's least direct gap, at Γ, is forbidden or nearly so: its Kane energy 2|p|²/m is under 0.01 eV. The first transition at that point whose mean Kane energy is 1 eV or more lies 0.05 eV higher. But absorption is strong just above that gap, so the transition across the least direct gap doesn't describe the edge.", "The polarisations' onsets lie close together: their spread, from where one reaches 1 per μm to where all do, is 0.04 eV.", "Up to 10 eV, the mean ε₂, smoothed by 0.1 eV, has a peak of 9.7 at 5.9 eV.", "Sunlight (AM1.5G) offers 1.2 mA/cm² above the band gap of 3.15 eV, of which a film 500 nm thick on a mirror, with no reflection at its front, absorbs 0.5 by direct transitions. With only the radiative loss of a perfect absorber with that gap, a film's efficiency would be 1.3%."]}, "run_times": {"this_property": ["HSE06 single point with band energies (11 atoms, 45 k-points, bands at 11 k-points): 21 s on 16 vCPUs (Intel Xeon).", "r²SCAN+rVV10 single point with independent-particle optics (11 atoms, 60 k-points, 107 bands, k·p interpolation between the k-points): 1.9 min on 4 vCPUs (Intel Xeon).", "r²SCAN+rVV10 single point with independent-particle optics (11 atoms, 60 k-points, 1 k-point for the optics, 24 empty bands): 45 s on 4 vCPUs (Intel Xeon).", "Together these used 16 vCPU-minutes."]}}